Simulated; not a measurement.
{"formula": "La2IrPtIn4", "space_group": "Amm2", "property": "optical response and colour of a metal", "method": {"name": "r²SCAN", "program": "dft", "known_error": "In our tests on 21 metals, its reflectance near 633 nm missed the measured one by 4 percentage points in the median, but by 19 to 28 in copper, TiN and AuAl₂, and in an earlier test by 38 in VN."}, "notes": ["The spectrum is that of independent particles, without local fields or spin–orbit coupling. The free electrons' damping isn't calculated, but taken as 0.1 eV. The transitions between bands are smeared by 0.1 eV, and their lifetimes, which would smooth peaks and dips, are left out.", "A reflectance is a flat surface's at normal incidence, and the colour is that of its mirror reflection in daylight. They and ε are means over polarisations. The film is free-standing and has that mean ε, and the sunlight is AM1.5G. The sphere is far smaller than the wavelength, and a value for a range is a mean over photon energy.", "r²SCAN misplaces the f levels of La, so the transitions from or to them are unreliable.", "The lowest plasmon is taken as the first energy at which ε₁ rises through zero with an ε₂ under 2, or under 5 if that zero is sharp. The strongest peak of energy loss can lie far higher. Over 8 eV ε₁ often grazes zero, so the plasmon can be many eV wide, and another zero could have counted. Its energy hasn't been tested against measurement."], "values": {"unscreened_plasma_energy_of_free_electrons_eV": 3.39, "least_unscreened_plasma_energy_over_polarisations_eV": 3.32, "polarisation_of_plasmon_and_onset": "none, as they are those of the mean ε", "lowest_plasmon_eV": 12.55, "interband_onset_eV": null, "reflectance_percent": {"450 nm": 51, "550 nm": 52, "633 nm": 55, "650 nm": 55}, "permittivity_at_633_nm": {"ε1": 2.4, "ε2": 23}, "interband_ε2": {"0.5 eV": 57, "0.75 eV": 29, "1 eV": 21, "1.25 eV": 22, "1.5 eV": 21, "2 eV": 22, "3 eV": 15, "5 eV": 8.3}, "colour_CIELAB": {"L*": 78, "a*": 2, "b*": 1, "C*": 2}, "sunlight_absorbed_by_an_opaque_piece_percent": 45, "daylight_through_a_10_nm_film_percent": 23, "width_of_hyperbolic_range_eV": 0.0, "absorption_of_a_small_sphere_in_water_um2_per_um3": {"400 to 700 nm": 14, "700 to 1350 nm": 5.5}, "mean_interband_ε2_from_800_to_2500_nm": 26}, "structure": {"cell": {"a": 7.877, "b": 4.534, "c": 10.57}, "sites": [["La", "2a", 0, 0, 0], ["La", "2b", 0.5, 0, 0.1378], ["Ir", "2a", 0, 0, 0.2776], ["Pt", "2b", 0.5, 0, 0.8526], ["In", "4c", 0.1965, 0, 0.7138], ["In", "4c", 0.3, 0, 0.4222]], "relaxed_in": "r²SCAN", "starting_structure": "a calculated one from the Open Quantum Materials Database"}, "ground_state": {"method": "r²SCAN", "program": "dft", "energy_above_hull_meV_per_atom": 10, "magnetic_order": "none"}, "notes_on_the_results": {"notes": ["The free electrons' plasma energy is 3.39 eV (3.3 along a, 3.5 along b and 3.3 along c). The mean ε₁ first rises through zero at 1.00 eV, but with an ε₂ of 22 that is too damped to count as a plasmon. The lowest zero that is sharp, or has little loss, is the plasmon at 12.55 eV.", "The mean ε₂ of the transitions between bands is already over 1 at 0.3 eV, the lowest energy that is looked at, so no onset is given. A clear window, in which it stays under 1 just above the plasmon, is looked for only where the plasmon lies under 5 eV.", "At 633 nm, by axis, ε is 3.3 + 21i along a, −2.9 + 22i along b and 6.9 + 25i along c. Depending on the polarisation, it reflects 52% along a, 58% along b and 54% along c, a contrast of 6 points.", "The absorption of a small sphere of it in water has no strong, clear peak between 0.5 and 5 eV, but rises to 64 μm² per μm³ by 5 eV. The sphere's plasmon needs ε₁ near −3.5 and a small ε₂.", "From 1.80 eV to 3.20 eV, ε₁ is negative for one polarisation and positive for another, and that is the widest of several such stretches. But to count as hyperbolic it has to be larger in size than ε₂ in both, and no such range is 0.05 eV wide. Within that stretch it comes nearest at 2.09 eV, where ε is 1.7 + 19i along a, −3.3 + 19i along b and 4.3 + 25i along c."]}, "run_times": {"this_property": ["r²SCAN single point with independent-particle optics (8 atoms, 320 k-points, 80-point k-mesh for the optics, 144 bands, k·p interpolation between the k-points): 2.1 min on 4 vCPUs (AMD EPYC)."]}}